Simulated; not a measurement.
{"formula": "BaCu2GeS4", "space_group": "P3_121", "property": "point defect", "of": {"defect": "K on Ba's site"}, "method": {"name": "HSE06 supercell at one k-point, with the atoms held where r²SCAN left them after a search in PBEsol, and corrected for its size", "program": "VASP 6.6.1, with our DFT code for the band gap and the permittivities, and pydefect 0.10.1 for the correction"}, "notes": ["Charges from +1 to −1 were calculated, in a supercell of 72 atoms whose images lie 10.8 Å apart. There, at one mean-value k-point, away from Γ, VASP relaxed eight defect structures with PBEsol, and then, with r²SCAN, the best at each charge that the defect held. A relaxation stops, often at its first step in the second functional, once it is predicted to gain under 4 meV more in the first or 8 meV in the second, and that gain is counted. One that runs out of steps may have up to 50 meV left. The size correction (after Kumagai and Oba) uses a static permittivity of 10.3 to 10.4 by axis.", "Only the nearest neighbours are listed, so longer bonds may be left out.", "The remaining notes are on the crystal's structure and ground state.", "A measured crystal that otherwise matches it is reported with a distortion to a lower symmetry, which the calculated one lacks.", "r²SCAN puts Cu's and Ag's filled d levels too high, so such a compound's gap is typically 0.6 to 1.1 eV too narrow, and can close."], "caution": "Some of these results are doubtful; see the notes after them.", "values": {"host_band_gap_eV": 2.39, "stable_charges": [0, -1], "transition_levels": [{"charges": "0/-1", "above_valence_band_eV": null, "below_conduction_band_eV": null}]}, "structure": {"cell": {"a": 6.229, "c": 15.446}, "sites": [["Ba", "3a", 0.4318, 0, "1/3"], ["Cu", "6c", 0.0684, 0.4218, 0.4221], ["Ge", "3b", 0.2886, 0, "5/6"], ["S", "6c", 0.0461, 0.5306, 0.0528], ["S", "6c", 0.0944, 0.7632, 0.498]], "relaxed_in": "r²SCAN", "starting_structure": "a measured one from the Crystallography Open Database"}, "ground_state": {"method": "r²SCAN", "program": "our DFT code", "energy_above_hull_meV_per_atom": 0, "magnetic_order": "none"}, "notes_on_the_results": {"notes": ["VASP then ran HSE06 on two of the defect's structures and on the perfect cell, with the atoms held. Those are the states that were stable in r²SCAN or might become so, and the hybrid hasn't tested any other charge. The valence-band top is the perfect cell's highest level, moved by r²SCAN's step from its k-point to the true top, and the gap of 2.4 eV is HSE06's by our DFT code.", "A carrier is widely spread in the hybrid. In so small a cell its exchange with itself and the size correction then make its level too deep, so that isn't settled. In our tests such acceptors came out 0.15 to 0.35 eV deeper than measured.", "As the Fermi level rises through the gap, the defect's charge goes from 0 to −1. (0/−1) isn't settled, and came out 0.12 eV above the valence-band top and 2.27 eV below the conduction-band bottom. No positive state was found to be stable in the gap.", "Counting from the valence-band top, the study from r²SCAN's energies, in the same gap, has (0/−1) shallow, about 0.098 eV from the valence-band top by a hydrogen-like model.", "At a charge of −1, it has 8 S at 3.12 to 3.26 Å and 6 Cu at 3.39 to 3.78 Å, where Ba had 8 S at 3.16 to 3.25 Å and 6 Cu at 3.44 to 3.81 Å. At a charge of 0, with one unpaired electron and 37% of the atoms' spin on six Cu and one S, it has 8 S at 3.12 to 3.26 Å and 6 Cu at 3.39 to 3.78 Å, where Ba had 8 S at 3.16 to 3.25 Å and 6 Cu at 3.44 to 3.81 Å.", "At a charge of 0 a carrier has a wide orbital, which in so small a cell gains up to 0.08 eV too much by exchange with itself, so it may be bound that much less.", "The remaining notes are on the crystal's structure and ground state.", "The crystal's relaxation began in space group P3_1 with 24 atoms in the primitive cell, and ended within 0.03 Å of the higher symmetry of space group P3_121."], "on_the_method": {"known_error": "Only two deep acceptors' levels were checked, which were 0.06 and 0.13 eV deeper than measured."}}, "run_times": {"this_property": ["Our DFT code, r²SCAN single point (24 atoms, 36 k-points): 27 s on 4 vCPUs (Intel Xeon Platinum 8259CL).", "Our DFT code, HSE06 single point with band energies (24 atoms, 36 k-points, bands at 1 k-point): 4.3 min on 16 vCPUs (AMD EPYC).", "Our DFT code, r²SCAN single point with band energies (24 atoms, 50 k-points, bands at 4 k-points): 38 s on 4 vCPUs (Intel Xeon Platinum 8488C).", "Our DFT code, r²SCAN DFPT Γ-point phonons, permittivity and Born charges with their ground state (24 atoms, 50 k-points, further k-points of its own for the field's response): 4.0 min on 16 vCPUs (AMD EPYC).", "pydefect, finite-size charge corrections, 8 runs: 2 to 3 s each on 4 vCPUs (AMD EPYC), summing to 17 s.", "Its runs, timed or not, include those on the perfect crystal, and the semilocal search for the defect's structures."]}}